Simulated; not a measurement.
{"formula": "Rb6SbO5Cl", "space_group": "F-43m", "property": "refractive index and optical absorption", "method": {"name": "r²SCAN+rVV10 by independent particles, moved to HSE06's gap, without excitons, local fields, phonons or spin–orbit coupling", "program": "dft", "known_error": "In our tests on 54 crystals with direct gaps over 1.2 eV, it missed the refractive index measured below the gap by 3% on average, while Abbe numbers were about a quarter too high, and absorption near the edge was often only half the measured."}, "notes": ["If p, d or f levels of Sb form a band edge, spin–orbit coupling mixes them, which can brighten a weak or forbidden transition, though not one that parity forbids.", "The onsets share the error of HSE06's gap. In our tests on 31 oxides and halides of Zn, Cd, Ga, In, Ge, Sn or Sb, HSE06's gap was nearly always narrower than the measured one, by 0.55 eV on average.", "The remaining notes are on the crystal's structure and ground state.", "The gap in r²SCAN+rVV10 is typically 20 to 30% too narrow, by our tests."], "caution": "Some of these results are doubtful; see the notes after them.", "structure": {"cell": {"a": 11.309}, "sites": [["Rb", "24f", 0.238, 0, 0], ["Sb", "4c", 0.25, 0.25, 0.25], ["O", "4a", 0, 0, 0], ["O", "16e", 0.3461, 0.3461, 0.3461], ["Cl", "4d", 0.75, 0.75, 0.75]], "relaxed_in": "r²SCAN+rVV10", "starting_structure": "a calculated one, made by putting other elements into a structure from the Materials Project or the Crystallography Open Database and relaxing it with the learned potential PET-OMat"}, "values": {"refractive_index_at_long_wavelengths": 1.62, "electronic_permittivity": 2.61, "refractive_index_at_589_nm": 1.67, "abbe_number": null, "onset_of_direct_absorption_at_1_per_μm_eV": 2.52, "onset_above_band_gap_eV": 0.08, "onset_of_direct_absorption_at_10_per_μm_eV": 4.28, "direct_absorption_at_589_nm_per_μm": 0, "efficiency_of_an_ideal_solar_cell_0.5_μm_thick_by_direct_absorption_percent": 10.7}, "ground_state": {"method": "r²SCAN+rVV10", "program": "dft", "energy_above_hull_meV_per_atom": 84, "magnetic_order": "none"}, "notes_on_the_results": {"notes": ["Every transition is moved up by 0.98 eV, which makes the least direct gap 2.48 eV, as in HSE06. The band gap in HSE06 is 2.43 eV, and without phonons nothing is absorbed between the two.", "The transition across r²SCAN+rVV10's least direct gap, at Γ, is weak: its Kane energy 2|p|²/m is 0.38 eV, as a mean over polarisations. That is summed over the 3 transitions within about 0.03 eV of the lowest. The first transition at that point whose mean Kane energy is 1 eV or more lies 2.35 eV higher.", "Up to 9 eV, the mean ε₂, smoothed by 0.1 eV, has 5 peaks, of which the lowest in energy and the most prominent are 0.31 at 3.6 eV, 1.1 at 4.4 eV, 1.8 at 6.2 eV and 1.7 at 7.8 eV.", "The index rises by 0.0809 from 656 to 486 nm, for an Abbe number of 8.2, which doesn't count, since the crystal absorbs at or near those wavelengths.", "Sunlight (AM1.5G) offers 7.0 mA/cm² above the band gap of 2.43 eV, of which a film 500 nm thick on a mirror, with no reflection at its front, absorbs 5.5. With only the radiative loss of a perfect absorber with that gap, a film's efficiency would be 10.7%."]}, "run_times": {"this_property": ["HSE06 single point (13 atoms, 4×4×4 k-mesh): 35 s on 16 vCPUs (Intel Xeon).", "r²SCAN+rVV10 single point with independent-particle optics (13 atoms, 4×4×4 k-mesh, 118 bands, k·p interpolation between the k-points): 51 s on 4 vCPUs (Intel Xeon).", "r²SCAN+rVV10 single point with independent-particle optics (13 atoms, 4×4×4 k-mesh, 1 k-point for the optics, 21 empty bands): 38 s on 4 vCPUs (Intel Xeon).", "Together these used 15 vCPU-minutes."]}}